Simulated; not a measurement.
{"formula": "Fe6Pd12Au", "space_group": "R-3", "property": "orbital make-up of the electronic states", "method": {"name": "r²SCAN, with Löwdin's projections of the states", "program": "our DFT code", "known_error": "In our tests on 61 crystals, our DFT code and VASP agreed within 0.05 eV on a centre and 1 point on a share nine times in ten, but another choice of orbitals often changes a share by 10 to 60% of itself, and typically moves a centre by 0.1 eV, or by 0.3 for an early metal's d and 0.7 for a metal's p."}, "notes": ["Our DFT code projects the states on free atoms' orbitals, made orthogonal by Löwdin's method, and our own script averages over energy, so counts and shares are approximate.", "A shell's centre is the mean energy of the middle 80% of its filled states, over all its element's atoms, and its marks are the means around their 10% and 90% points. Its count includes its share of the bonds, so a formally empty shell has one too.", "Energies are from the Fermi level, and states are counted down to −12 eV. A shell may have gaps between its marks, so its centre is a mean and needn't be a level. Weight in a distant band can pull a mark far out, and the centre too.", "Densities of states are of both spins, and are converged to about 5%, except beside narrow peaks and in dips. Those at the Fermi level are averaged over about 0.1 eV, so beside a steep edge they take in its tail.", "The rest of the states lies in shells that aren't named, such as most elements' outer s, or in no orbital, as between the atoms. Most metals' empty p shells aren't projected on, so their neighbours' counts and shares take in part of that weight.", "These states are calculated without spin–orbit coupling, which would split Au 5d.", "The remaining notes are on the crystal's structure and ground state.", "r²SCAN puts the magnetic metals Cr, Fe and Co too low in energy beside many of their compounds, so one that has been made can seem unstable, most of all where that element is among its competing phases.", "r²SCAN can give a metal moments that are too large, or that the real one lacks, and can choose the wrong order."], "structure": {"cell": {"a": 11.917, "c": 6.674}, "sites": [["Fe", "18f", 0.0282, 0.2759, 0.3376], ["Pd", "18f", 0.0067, 0.1412, 0.6604], ["Pd", "18f", 0.0638, 0.5587, 0.6721], ["Au", "3a", 0, 0, 0]], "relaxed_in": "r²SCAN", "starting_structure": "a calculated one from the Alexandria database"}, "values": {"filled_shells": {"Fe 3d": {"electrons_per_atom": 6.4, "centre_eV": -3.6, "lower_mark_eV": -5.4, "upper_mark_eV": -0.9}, "Pd 4d": {"electrons_per_atom": 9.3, "centre_eV": -3.1, "lower_mark_eV": -5.3, "upper_mark_eV": -1.2}, "Au 5d": {"electrons_per_atom": 9.7, "centre_eV": -4.42, "lower_mark_eV": -5.8, "upper_mark_eV": -1.8}}, "states_at_the_fermi_level_per_eV_per_atom": 0.61, "mean_states_per_eV_per_atom_in_ranges_from_the_fermi_level": {"−1.5 to 0 eV": 0.93, "−0.3 to 0 eV": 0.65, "0 to 0.3 eV": 0.68, "0 to 1.5 eV": 0.84}, "shares_at_the_fermi_level_percent": {"Fe 3d": 48, "Pd 4d": 30, "Au 5d": 2, "the rest": 21}, "states_at_the_fermi_level_per_eV_per_atom_of_its_element": {"Fe 3d": 0.92, "Pd 4d": 0.29, "Au 5d": 0.17}}, "ground_state": {"method": "r²SCAN", "program": "our DFT code", "energy_above_hull_meV_per_atom": 40, "magnetic_order": "ferromagnetic"}, "notes_on_the_results": {"notes": ["Within 1.5 eV of the Fermi level the density of states, per eV and atom and averaged over about 0.1 eV, is highest (1.63) at the lower end of that range. Within 1.5 eV of the Fermi level it is lowest (0.60) at −0.40 eV."]}, "run_times": {"this_property": ["Our DFT code, r²SCAN single point with density of states (19 atoms, 7×7×7 k-mesh, 12×12×12 k-mesh for the density of states, spin-polarised): 6.5 min on 16 vCPUs (Intel Xeon)."]}}